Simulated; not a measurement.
{"formula": "PtS2", "space_group": "P2_1/c", "property": "relaxed structure and formation energy", "method": {"name": "r²SCAN+rVV10", "program": "our DFT code", "known_error": "On layered crystals in our tests, it missed measured formation enthalpies by 0.08 eV per atom and volumes by 1.9% on average. Its competing phases and elements may have used any of our builds. Put on one zero, their energies agreed within 0.13 meV per atom in nine of ten, but about one magnetic run in fifty ended in another state."}, "notes": ["A learned potential took the relaxation's first steps, and DFT finished it. No distortion of lower symmetry was looked for, except any that an order of spins or orbitals brings, so the crystal may be unstable against one.", "The values with spin–orbit coupling rest on a further run, with no atom moved. All the others leave it out. In our tests on six compounds, our DFT code and VASP differed by 0.01 eV per atom on average in the coupling's effect on the formation energy.", "The hull is built from a list of measured and predicted phases of these elements, in the same method. Most of those were relaxed by a learned potential and then loosely by DFT, which in a few left the potential's cell as it was.", "In our tests the cohesive energies of 22 transition metals missed by 0.4 eV per atom on average, and a compound carries its elements' errors in proportion.", "The formation energy is relative to fcc Pt and orthorhombic S₈.", "The gap in r²SCAN+rVV10 is typically 20 to 30% too narrow, by our tests."], "values": {"formation_energy_eV_per_atom": -0.379, "energy_above_hull_meV_per_atom": 65, "cohesive_energy_eV_per_atom": 4.47, "band_gap_eV": 1.64, "gap_is_direct": false, "least_direct_gap_eV": 1.71, "density_g_per_cm3": 7.37, "volume_Å3_per_atom": 19.48, "magnetic_order": "none", "formation_energy_with_spin_orbit_eV_per_atom": -0.355, "band_gap_with_spin_orbit_eV": 1.61, "least_direct_gap_with_spin_orbit_eV": 1.66, "dimensions_of_bonding": 2, "is_polar": false, "nearest_neighbours_Å": {"S–S": 2.13, "Pt–S": 2.31}, "neighbours": {"Pt": "4 S at 2.31 Å [PtS₄ square, angles 87 to 93°]", "S": "1 S at 2.13 Å and 2 Pt at 2.31 Å"}, "shortest_distances_of_other_pairs_Å": {"Pt–Pt": 3.87}, "lowest_mixture_of_other_formulas": [{"formula": "PtS", "space_group": "P4_2/mmc", "share_of_atoms": 0.667, "formation_energy_eV_per_atom": -0.518, "structure_is_from": "the Materials Project"}, {"formula": "S", "share_of_atoms": 0.333}], "energy_above_that_mixture_meV_per_atom": -34}, "measured": ["Measured on PtS2 (P-3m1): band gap 0.95 eV (layer-type structure).", "Measured on PtS2 (P-3m1): band gap 0.95 eV.", "Measured on PtS2 (P-3m1): cohesive energy 4.25 eV per atom (heats of formation).", "Measured on PtS2 (hexagonal, P-3m1): density 7.66 g/cm³ (powder).", "Measured on PtS2 (P-3m1): density 7.85 g/cm³ (300 K).", "Measured on PtS2 (P-3m1): formation enthalpy -108.8 kJ/mol, or -0.3759 eV/atom.", "Measured on PtS2 (P-3m1): formation enthalpy -26 kcal/mol (298 K).", "Measured on PtS2 (P-3m1): volume 18.26 Å³/atom (diffraction)."], "structure": {"cell": {"a": 3.998, "b": 5.418, "c": 5.529, "beta": 102.62}, "sites": [["Pt", "2a", 0, 0, 0], ["S", "4e", 0.1643, 0.1062, 0.639]], "relaxed_in": "r²SCAN+rVV10", "before_relaxation": {"source": "a calculated one from the Alexandria database", "space_group": "P2_1/c", "cell": {"a": 4.588, "b": 5.464, "c": 5.558, "beta": 102.96}, "sites": [["Pt", "2a", 0, 0, 0], ["S", "4e", 0.144, 0.1065, 0.6396]]}}, "notes_on_the_results": {"notes": ["Through its 4 S, Pt shares corners with 4 Pt (Pt–S–Pt 114°).", "The strongest bonds, judged by their lengths, form layers, and the shortest contact between those is Pt–S at 3.54 Å.", "The crystal lies 65 meV per atom above another structure of this formula, a measured one (COD 1541044) in space group P-3m1. That structure has a formation energy of −0.444 eV per atom and 18.7 Å³ per atom, and is listed with 3 atoms in its primitive cell. On its own mesh of k-points, that structure's gap is 0.9 eV in r²SCAN+rVV10 (a full calculation, which looks between those k-points, may find it up to 1 eV narrower, or closed).", "No moments survive from a start with parallel spins.", "The band gap is indirect, from the zone-boundary point k = (0.5, 0.5, 0) to a point near k = (0.26, 0.3, 0.41). The least direct gap lies at a point near k = (0.5, 0.47, −0.02). Here k is in the reciprocal axes of the conventional cell."]}, "run_times": {"relaxation_and_ground_state": ["The learned potential PET-MAD, first guess at the structure, which DFT may not use (6 atoms): 12 s on 4 vCPUs (AMD EPYC).", "Our DFT code, r²SCAN+rVV10 single point, 2 runs (6 atoms): 5 s (48 k-points) and 9 s (72 k-points, spin-polarised) on 4 vCPUs (AMD EPYC).", "Our DFT code, r²SCAN+rVV10 relaxation, 2 runs (6 atoms, 72 k-points): 6 s (2 steps) and 13 s (9 steps) on 4 vCPUs (AMD EPYC).", "Our DFT code, r²SCAN+rVV10 relaxation (6 atoms, 320 k-points, 5 steps): 12 s on 16 vCPUs (AMD EPYC).", "Our DFT code, r²SCAN+rVV10 single point with band energies, 3 runs (6 atoms, 72 k-points): from 5 s (bands at 15 k-points) to 9 s (bands at 172 k-points) on 4 vCPUs (AMD EPYC), summing to 21 s.", "Our DFT code, r²SCAN+rVV10+SOC single point with band energies (6 atoms, 48 k-points, bands at 15 k-points): 9 s on 4 vCPUs (AMD EPYC).", "Together these used 8.2 vCPU-minutes."]}}